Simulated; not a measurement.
{"material": "amorphous In₁₈Ag₁₄Te₆₈", "nominal_atomic_percent": {"Ag": 14.0, "In": 18.0, "Te": 68.0}, "how_its_cells_were_made": "The learned potential PET-MAD-S 1.6 cooled 6 melts of about 100 atoms (starting temperature 1000 K) at 7.6 to 8.2 K/ps, under 1 GPa and with its pressure corrected to DFT's, to 45% of their starting temperature, and then to 300 K in a few ps. VASP, in r²SCAN+rVV10 without spin, then relaxed each glass's atoms and volume at 0 K. The melts were cooled under a load, which was chosen to bring six trial glasses near their measured densities. So fast a quench leaves more disorder than a real glass has, and the composition may really crystallise or unmix.", "cell": "Number 3 of 6. One cell's values scatter about the glass's.", "atoms_in_the_cell": {"Ag": 14, "In": 18, "Te": 68}, "structure": {"method": "A learned potential's quench, last relaxed in r²SCAN+rVV10 by our DFT code.", "cubic_cell_side_angstrom": 14.903, "positions_angstrom": {"Ag": [[1.24, 5.51, 10.9], [7.57, 1.78, 0.62], [6.05, 11.11, 8.36], [7.42, 6.1, 10.45], [5.3, 13.87, 0.58], [11.45, 9.47, 11.32], [7.58, 1.29, 11.34], [9.56, 3.36, 14.24], [9.88, 6.64, 1.48], [8.21, 8.56, 2.85], [11.25, 0.31, 7.52], [4.99, 7.82, 10.28], [10.26, 7.88, 13.31], [11.15, 4.84, 4.1]], "In": [[6.49, 11.68, 4.21], [2.01, 12.73, 13.05], [5.57, 1.46, 3.52], [14.42, 6.78, 9.26], [2.75, 1.78, 10.76], [13.85, 9.84, 14.64], [13.15, 5.73, 0.01], [9.06, 12.02, 12.06], [13.05, 3.51, 6.74], [1.73, 7.63, 12.59], [2.27, 11.01, 5.85], [4.76, 10.06, 14.46], [13.75, 8.52, 5.97], [3.49, 13.41, 9.42], [11.03, 4.27, 10.63], [2.18, 1.87, 2.87], [5.67, 5.24, 6.0], [10.04, 11.85, 8.4]], "Te": [[14.65, 4.68, 4.69], [13.55, 9.52, 8.62], [5.26, 4.34, 10.33], [12.21, 13.23, 9.57], [12.95, 7.44, 12.67], [9.91, 1.77, 9.72], [8.33, 14.41, 13.46], [12.23, 11.94, 5.26], [9.75, 13.3, 6.03], [12.66, 0.74, 3.36], [11.12, 8.76, 2.66], [0.04, 0.05, 4.69], [11.89, 12.05, 12.16], [8.14, 5.21, 4.36], [2.42, 3.15, 5.45], [8.03, 9.41, 12.53], [7.6, 12.88, 1.93], [7.61, 8.78, 9.77], [6.81, 3.21, 13.3], [4.76, 1.5, 14.42], [3.65, 14.35, 2.85], [9.21, 5.43, 12.41], [10.64, 9.1, 8.76], [5.09, 2.35, 6.16], [11.29, 4.21, 1.39], [8.21, 0.78, 3.02], [13.18, 3.56, 12.27], [8.08, 5.45, 7.8], [14.13, 1.74, 8.61], [0.36, 14.31, 14.62], [4.58, 7.66, 13.01], [4.19, 9.83, 4.06], [3.89, 5.95, 8.49], [1.84, 7.36, 0.75], [8.64, 2.78, 7.34], [5.16, 0.72, 9.83], [3.07, 13.64, 6.55], [14.57, 2.71, 1.87], [1.35, 3.52, 8.89], [5.88, 13.36, 6.42], [11.93, 5.61, 8.3], [2.32, 9.32, 8.06], [8.12, 9.67, 5.39], [14.87, 10.51, 4.35], [2.59, 10.31, 1.35], [10.94, 2.23, 5.32], [11.71, 12.7, 1.61], [4.32, 3.43, 1.69], [3.78, 10.68, 10.06], [3.2, 4.15, 12.31], [11.33, 7.38, 5.16], [10.66, 0.79, 14.16], [7.82, 12.86, 9.73], [13.78, 13.59, 6.89], [3.74, 5.63, 3.85], [0.84, 6.59, 6.51], [1.14, 14.31, 10.78], [0.59, 10.37, 12.41], [5.67, 8.84, 6.47], [4.8, 12.5, 13.02], [5.54, 7.3, 2.36], [0.89, 4.59, 14.9], [12.39, 0.92, 11.92], [7.43, 5.39, 1.61], [14.08, 7.87, 1.82], [11.08, 10.47, 14.86], [7.34, 10.13, 0.69], [14.44, 12.35, 1.49]]}}, "density": {"method": "The volume that VASP's r²SCAN+rVV10 gave after the learned potential's quench.", "known_error": "It was about 4% under the measured density in 32 chalcogenide glasses and films.", "g_per_cm3": 6.15}, "thermal_conductivity": {"method": "Calculated by the harmonic theory of Allen and Feldman, in r²SCAN+rVV10 without spin, by our plane-wave PAW DFT code. That relaxed the cell's atoms again at its volume, to 0.003 eV/Å, and found its force constants by perturbation theory, at 420 eV and Γ. They were interpolated to 4×4×4 wavevectors. The long-ranged forces of the Born charges are left out in this cell, where the filled and empty levels at that k-point, which may be a defect's, lie within 0.5 eV, and the levels there are smeared by 0.05 eV. A mode's diffusivity sums its couplings to the others by the heat flux, and we gave that sum's delta function a Gaussian's standard deviation of 0.29 meV, which is four spacings of the lower half of the modes. The modes have Bose–Einstein statistics, and the structure is frozen at every temperature. Anharmonicity, the long free paths of sound waves, any electrons' heat and a film's interfaces are left out.", "known_error": "It usually reads low, and it failed its check on changes. For about 35 chalcogenide glasses and films at room temperature, it gave a median of about 0.75 of the measured value, and 0.6 to 1.15 for eight in ten. Most bulk selenides read about 0.7, as did Ge₂Sb₂Te₅, the best-measured film, while one laboratory's films and two Te-rich glasses mostly read high. It followed the changes among bulk Ge–Ga–Se glasses, but among like tellurides it did worse than assuming none. Other temperatures are unchecked, and many such glasses soften or crystallise below 600 K.", "at_300_k_w_per_m_k": 0.129, "along_x_y_and_z_at_300_k_w_per_m_k": [0.12, 0.134, 0.133], "by_temperature_w_per_m_k": {"100 K": 0.121, "150 K": 0.126, "200 K": 0.128, "250 K": 0.129, "300 K": 0.129, "400 K": 0.129, "500 K": 0.13, "600 K": 0.13}}, "run_times": ["r²SCAN+rVV10 relaxation, perturbation theory and Allen–Feldman sums in our DFT code (100 atoms): 3,750 s on 16 vCPUs (AMD EPYC)."]}